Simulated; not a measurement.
{"formula": "C8H7EuO9S", "space_group": "P-1", "property": "orbital make-up of the electronic states", "method": {"name": "r²SCAN+rVV10, with Löwdin's projections of the states", "program": "our DFT code", "known_error": "In our tests on 61 crystals, our DFT code and VASP agreed within 0.05 eV on a centre and 1 point on a share nine times in ten, but another choice of orbitals often changes a share by 10 to 60% of itself, and typically moves a centre by 0.1 eV, or by 0.3 for an early metal's d and 0.7 for a metal's p."}, "notes": ["Our DFT code projects the states on free atoms' orbitals, made orthogonal by Löwdin's method, and our own script averages over energy, so counts and shares are approximate.", "A shell's centre is the mean energy of the middle 80% of its filled states, over all its element's atoms, and its marks are the means around their 10% and 90% points. Its count includes its share of the bonds, so a formally empty shell has one too.", "Energies are from the valence-band top, and states are counted down to −12 eV. A shell may have gaps between its marks, so its centre is a mean and needn't be a level. Weight in a distant band can pull a mark far out, and the centre too.", "The shares of the highest filled and the lowest empty state are means over any states that are degenerate with them. Those within 0.3 eV can differ, since a flatter band nearby can outweigh that state.", "The rest of the states lies in shells that aren't named, such as most elements' outer s, or in no orbital, as between the atoms. Most metals' empty p shells aren't projected on, so their neighbours' counts and shares take in part of that weight.", "The d shell of Eu is wide enough to take in part of the neighbours' states, so its weight in the filled states can be too high.", "These states are calculated without spin–orbit coupling, which would split Eu 4f.", "The remaining notes are on the crystal's structure and ground state.", "r²SCAN puts Eu's filled 4f levels too high, which narrows the gap of a compound of divalent Eu or closes it, and its volume can be 5% too small. It also binds trivalent Eu too weakly, by about 0.6 eV for each Eu atom beyond its usual error, in our test against measurement.", "Beside the open 4f shell of trivalent Ce, Eu or Yb, the gap in r²SCAN+rVV10 usually opens at the 4f levels, and was 4 to 8 times too narrow in our tests on five oxides.", "r²SCAN+rVV10 can choose the wrong magnetic order, or give one to a crystal that really has none."], "caution": "Some of these results are doubtful; see the notes after them.", "values": {"filled_shells": {"Eu 5d": {"electrons_per_atom": 1.1, "centre_eV": -3.9, "lower_mark_eV": -7.3, "upper_mark_eV": -0.9}, "Eu 4f": {"electrons_per_atom": 6.2, "centre_eV": -0.76, "lower_mark_eV": -1.5, "upper_mark_eV": -0.1}, "H 1s": {"electrons_per_atom": 0.5, "centre_eV": -5.86, "lower_mark_eV": -8.8, "upper_mark_eV": -2.9}, "C 2p": {"electrons_per_atom": 2.6, "centre_eV": -4.53, "lower_mark_eV": -9.6, "upper_mark_eV": -0.5}, "O 2p": {"electrons_per_atom": 4.8, "centre_eV": -3.03, "lower_mark_eV": -6.9, "upper_mark_eV": -0.6}, "S 3p": {"electrons_per_atom": 1.5, "centre_eV": -6.59, "lower_mark_eV": -10.4, "upper_mark_eV": -3.9}}, "shares_within_0.3_eV_of_the_valence_band_top_percent": {"Eu 4f": 39, "C 2p": 31, "O 2p": 29, "Eu 5d": 1, "the rest": 1}, "shares_within_0.3_eV_of_the_conduction_band_bottom_percent": {"Eu 4f": 85, "O 2p": 12, "C 2p": 1, "the rest": 1}, "shares_of_the_highest_filled_state_percent": {"O 2p": 36, "C 2p": 31, "Eu 4f": 30, "Eu 5d": 1, "the rest": 1}, "shares_of_the_lowest_empty_state_percent": {"Eu 4f": 88, "O 2p": 10, "C 2p": 1, "the rest": 1}, "other_spins_edge_below_the_valence_band_top_eV": 0.09, "other_spins_edge_above_the_conduction_band_bottom_eV": 3.16, "top_and_bottom_have_opposite_spins": false}, "structure": {"cell": {"a": 6.029, "b": 9.377, "c": 10.549, "alpha": 98.93, "beta": 95.7, "gamma": 108.76}, "sites": [["Eu", "2i", 0.1623, 0.1683, 0.3947], ["H", "2i", -0.0136, 0.65, 0.3904], ["H", "2i", 0.1265, 0.4736, 0.3867], ["H", "2i", 0.1658, 0.8646, 0.9778], ["H", "2i", 0.195, 0.8101, 0.4268], ["H", "2i", 0.2043, 0.3227, 0.8548], ["H", "2i", 0.3481, 0.3778, 0.0911], ["H", "2i", 0.3971, 0.521, 0.4053], ["C", "2i", 0.2846, 0.9489, 0.2342], ["C", "2i", 0.3018, 0.8218, 0.0137], ["C", "2i", 0.3414, 0.2812, 0.8916], ["C", "2i", 0.3476, 0.1726, 0.6629], ["C", "2i", 0.3857, 0.8553, 0.1466], ["C", "2i", 0.3959, 0.7366, 0.9298], ["C", "2i", 0.4234, 0.3136, 0.0241], ["C", "2i", 0.4367, 0.1974, 0.8053], ["O", "2i", 0.0717, 0.7369, 0.4607], ["O", "2i", 0.1233, 0.5268, 0.7355], ["O", "2i", 0.148, 0.7928, 0.745], ["O", "2i", 0.1422, 0.0076, 0.1873], ["O", "2i", 0.1747, 0.0548, 0.6059], ["O", "2i", 0.2569, 0.4454, 0.4235], ["O", "2i", 0.3465, 0.9709, 0.3568], ["O", "2i", 0.4371, 0.278, 0.6033], ["O", "2i", 0.4804, 0.7112, 0.6925], ["S", "2i", 0.2787, 0.6881, 0.7624]], "relaxed_in": "r²SCAN+rVV10", "starting_structure": "a measured one from the Crystallography Open Database"}, "ground_state": {"method": "r²SCAN+rVV10", "program": "our DFT code", "energy_above_hull_meV_per_atom": 137, "magnetic_order": "ferromagnetic", "kind_of_order_is_decided_in_this_method": false}, "notes_on_the_results": {"notes": ["What a shell has below the lowest energy that is counted, as in the 2s bands of N, O and F, is left out, so its count can be short. That limit may run through a band here, so the marks and centres of S 3p may depend on it.", "The remaining notes are on the crystal's structure and ground state.", "Its Eu has a moment of about 6 μB, which marks it as trivalent, or nearly so. The real trivalent ion has no moment in its ground state, since its orbital moment, which is left out here, cancels its spin. r²SCAN+rVV10 also puts its one empty majority-spin 4f level at or just above the Fermi level, which closes any real gap or makes it far too narrow.", "The magnetic order is undecided, since the lowest states are too close to rank with confidence.", "The gap depends on the order: in r²SCAN+rVV10 and on the same k-points, another state, with opposed spins and no net moment, has a gap that is 0.06 eV wider."]}, "run_times": {"this_property": ["Our DFT code, r²SCAN+rVV10 single point with density of states (52 atoms, 60 k-points, 420-point k-mesh for the density of states, spin-polarised): 7.8 min on 16 vCPUs (AMD EPYC)."]}}